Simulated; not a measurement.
{"step": "Mo(CH2CHCH2)Cp(CO)2* → MoCp(CO)2* + CH2CHCH2*", "covered_by": "O*, 8 in the cell, or 4.6 a nm²", "abbreviations": {"Cp": "cyclopentadienyl, C5H5"}, "face": "Mo(110)", "about": "Part of a network of reactions for the thermal atomic layer deposition of Mo on itself. The slab was cut from the crystal at rev-vdW-DF2's lattice (a = 3.149 Å), and is 6.7 Å thick, with its lowest 50% of atoms held. In rev-vdW-DF2's tests of this slab with Cl, CO and an adatom, a finer k-mesh than the energies' moved an energy of adsorption by up to 0.03 eV (1.5%), a wider cell (where the site was the same) by 0.02 eV (0.8%), and more held layers by 0.02 eV (0.9%), where the percentages are of those energies' mean size. ", "method": "Plane-wave PAW DFT in our DFT code. rev-vdW-DF2 made the structures and vibrations, from starts that learned potentials proposed, and r²SCAN+rVV10, optB88-vdW and RPBE are single points on those structures. optB88-vdW is close kin to rev-vdW-DF2, so their agreement shows little. RPBE has no dispersion, so it binds large fragments too weakly, to the slab and to each other. A star marks what is adsorbed. Energies are electronic, with no zero-point energy unless they say so. PET-MAD ran with D3 dispersion. The slab is Mo100, with its lowest 50 atoms held, in a cell of 1.75 nm² by 25 Å, with a dipole correction. Its k-mesh is 2×2 shifted for structures and 3×3 for energies, which are extrapolated from a Gaussian smearing of 0.2 eV. Each energy had a search for lower electronic states. rev-vdW-DF2's also tested for a magnet, and the other methods have spin only where it found one. In a bond or a structure the slab's atoms are marked (s) and the layer's (l), and z is from the slab's highest atom under the layer alone. Atoms count as bonded within 1.22 times the sum of their covalent radii plus 0.1 Å, and hollows of different stacking aren't told apart. Wavenumbers are with the slab held still, so by the reduced mass the stretch of a bond to one of its atoms is too low, by up to about half where that atom is much the lighter. The layer is held still too, so the stretch of a heavy atom's bond to one of its light atoms can be several times too low. The layer's copies are spectators, and whatever the equation names is added to them. Every structure has that same count, which stay whole on the slab but are arranged anew, and its energy is taken against the layer alone, as its own search arranged it, which needn't be the lowest way. What is added can squeeze the spectators into the rest of a small cell, which can cost more than on a wide face at this coverage. Only a metal atom that is added, bare or in a complex, may bond to spectators, and not if one of its ligands is their like. Any other bond to one counts as another species, and so as another step. Whether such a layer would form, or last at a process's temperature, isn't tested here. Each reactant and product is at its lowest found, in a cell of its own with the whole layer. But Mo(CH2CHCH2)Cp(CO)2* was sought by landing the free molecule, so a lower form may lie behind a barrier. A path may pass through such a form, and the values still count from the given one.", "the_layer_alone_in_rev-vdW-DF2": {"copies_by_their_bonds": {"O to 3 Mo": 8}}, "search": "The learned potential PET-MAD began 32 scans, tried tops in 80 further arrangements of the spectators, and refined the lowest. DFT tried 2 of its lowest paths, and a lower one may exist. Moves between sites, of the spectators too, are taken to be faster than the step.", "known_errors": ["Against 15 barriers of small molecules on Ru, Rh, Ir and NiAl, derived from measurements (three are those of functionals that match molecular beams, one of them RPBE), the mean absolute error was 0.41 eV (46% of the mean size) in rev-vdW-DF2, 0.50 (55%) in r²SCAN+rVV10, 0.35 (39%) in optB88-vdW and 0.16 (18%) in RPBE. On average rev-vdW-DF2 put the 7 from the gas 0.56 eV (77%) too low, the 5 splittings on the surface 0.29 eV (31%) too low and the 3 recombinations 0.28 eV (22%) too high. In rev-vdW-DF2, 29 differences between them of over 0.2 eV (0.87 on average) were 58% off, and 86% had the right sign. So rev-vdW-DF2 missed our pass mark (0.2 eV and 25%, with differences under 50% off and 85% right in sign). RPBE met it. Trends between faces are barely tested. No measured case had a halogen, a precursor or a large ligand, or was on Mo or a silicide.", "In all 26 whole reactions that were checked against tabulated enthalpies (of metal halides, carbonyls and RuO₄), all four methods put the way from the gaseous precursor to the film too far uphill, by a mean 1.6 to 1.9 eV a molecule (47% to 57% of the mean size). Their spread doesn't show this error, and how it's shared among the steps is unknown.", "That check is of clean faces. Among spectators only two values were checked, water's binding among O on Ru and CO's barrier to burning among O on Rh (with 0.44 of a layer, against the measured 0.5), and the mean absolute error was 0.18 eV (20% of the mean size) in rev-vdW-DF2, 0.33 (37%) in r²SCAN+rVV10, 0.18 (21%) in optB88-vdW and 0.27 (30%) in RPBE. These are too few for a pass.", "A lower arrangement may exist. A fragment that is no step's reactant has seldom had such a start.", "Of 161 random states and tops on covered faces, a search twice as long from another seed found one lower by over 0.1 eV for 29 (18%), by 1.12 eV at most, and only a higher one for 25. It found one for 1 of the 2 that had none.", "In 14 random cases with no spin in the narrower cells, VASP's r²SCAN+rVV10 gave the saddles' heights over their two ends within 0.008 eV of this program's on average (1.0% of their mean size), and 0.04 eV at worst."], "outcome": "The top is a saddle that was converged on DFT's forces, with a negative curvature along its mode. DFT relaxations from its two sides gave the structures before and after it. Those could stop at 0.05 eV/Å, so either may be a shelf and no true minimum.", "top_above_the_reactants_eV": {"covered": {"rev-vdW-DF2": 0.46, "r²SCAN+rVV10": 0.53, "optB88-vdW": 0.42, "RPBE": 0.41, "range": "0.12 eV, 26% of their mean size (0.11 eV without RPBE)"}}, "top_above_the_free_molecule_eV": {"covered": {"rev-vdW-DF2": -4.32, "r²SCAN+rVV10": -4.88, "optB88-vdW": -4.04, "RPBE": -1.34, "range": "3.54 eV, 97% of their mean size (0.84 eV without RPBE)", "signs": "agree"}}, "rates": {"about": "By transition-state theory, at kT/h over the highest in free energy of the top and the two sides, with no tunnelling, diffusion or count of equivalent paths. Where two fragments meet, a constant is per site, and is to be multiplied by both coverages. The adsorbate's atoms vibrate harmonically on a rigid slab, with imaginary modes and those under 50 cm⁻¹ raised to that, which understates the entropy of what is loosely bound. They leave out the layer's own vibrations and the entropy of its arrangements. The products apart have no energy here, so no rise to them is counted.", "°C": [200, 300, 400], "forward": {"rev-vdW-DF2_zero_point_change_to_the_top_eV": 0.0, "rev-vdW-DF2_prefactor_over_the_top_at_300_°C_per_s": "4.3e+12", "log10_rate_constant_per_s": {"rev-vdW-DF2": [7.8, 8.6, 9.2], "r²SCAN+rVV10": [7.0, 8.0, 8.7], "optB88-vdW": [8.2, 9.0, 9.5], "RPBE": [8.2, 9.0, 9.6], "range": [1.2, 1.0, 0.9], "range_without_RPBE": [1.2, 1.0, 0.8]}}, "from_the_gas": {"about": "Of an ideal gas that is trapped at every collision, and then either leaves or takes this step, on 15 sites a nm². It assumes a free way to where the path begins, which may be a ready hole in the layer, so the real chance may be orders of magnitude lower.", "collisions_per_site_and_s_at_10_Pa": [5000.0, 4600.0, 4200.0], "log10_chance_per_collision_if_the_way_in_is_free": {"rev-vdW-DF2": [0.0, 0.0, 0.0], "r²SCAN+rVV10": [0.0, 0.0, 0.0], "optB88-vdW": [0.0, 0.0, 0.0], "RPBE": [0.0, 0.0, 0.0], "range": [0.0, 0.0, 0.0], "range_without_RPBE": [0.0, 0.0, 0.0]}}}, "in_rev-vdW-DF2": {"apart": {"Mo(CH2CHCH2)Cp(CO)2*": "Mo to 4 Mo; C to 2 Mo; C to 1 Mo; C to 3 Mo (×3); O to 2 Mo (×2)"}, "along_the_path": {"before": {"eV_against_the_top_on_the_structures_mesh": -0.21, "parting_Mo1–C5_Å": 2.5, "bonded": "Mo to 4 Mo; C to 3 Mo (×3); C to 1 Mo; C to 2 Mo; O to 2 Mo (×2)"}, "top": {"eV_against_the_top_on_the_structures_mesh": 0.0, "parting_Mo1–C5_Å": 3.13, "bonded": "Mo to 4 Mo; C to 2 Mo (×2); C to 1 Mo; H to 1 Mo; C to 3 Mo (×2); O to 2 Mo (×2)"}, "after": {"eV_against_the_top_on_the_structures_mesh": -0.39, "parting_Mo1–C5_Å": 3.62, "bonded": "Mo to 4 Mo; C to 2 Mo (×3); C to 3 Mo (×2); O to 2 Mo (×2)"}}, "at_the_top": {"bonds_to_the_slab_Å": {"Mo1–Mo(s)": [2.59, 3.02, 3.15, 3.18], "C2–Mo(s)": [2.29, 2.42], "C5–Mo(s)": [2.37], "C7–Mo(s)": [2.34, 2.45], "H8–Mo(s)": [2.12], "C20–Mo(s)": [2.12, 2.29, 2.3], "O21–Mo(s)": [2.14, 2.32], "C22–Mo(s)": [2.14, 2.25, 2.34], "O23–Mo(s)": [2.14, 2.39]}, "own_bonds_Å": {"C2–C5": 1.47, "C5–C7": 1.43, "Mo1–C10": 2.38, "Mo1–C12": 2.35, "C10–C12": 1.43, "Mo1–C14": 2.34, "C12–C14": 1.42, "Mo1–C16": 2.37, "C14–C16": 1.43, "Mo1–C18": 2.41, "C10–C18": 1.43, "C16–C18": 1.42, "Mo1–C20": 2.07, "C20–O21": 1.36, "Mo1–C22": 2.04, "C22–O23": 1.36}, "bader_charge_e": -2.44, "bader_charges_e": {"Mo1": 1.09, "C2": -0.39, "C5": -0.16, "C7": -0.31, "C10": -0.14, "C12": -0.1, "C14": -0.11, "C16": -0.11, "C18": -0.13, "C20": -0.24, "O21": -1.04, "C22": -0.26, "O23": -1.07}, "work_function_eV": {"the_layer_alone": 5.01, "with_it": 4.32}, "wavenumbers_cm-1": "92i 58 73 91 118 156 157 202 210 244 266 284 295 301 325 330 335 341 346 370 404 426 438 456 521 540 574 582 592 681 699 792 817 821 831 838 900 922 934 952 992 1000 1005 1024 1050 1051 1055 1069 1111 1133 1172 1251 1297 1332 1348 1354 1373 1414 1421 2543 2718 2870 3044 3132 3133 3143 3148 3151 3156", "to_the_nearest_spectators_Å": ["H3–O(l) 2.36", "O21–O(l) 2.72", "C7–O(l) 2.95"], "structure_Å": "Mo1 0.00 0.00 2.18; C2 -1.56 -4.02 1.81; H3 -2.48 -4.62 2.04; H4 -0.71 -4.58 2.26; C5 -1.67 -2.65 2.32; H6 -1.02 -2.37 3.14; C7 -2.84 -1.90 2.01; H8 -3.77 -2.56 1.93; H9 -3.04 -0.98 2.58; C10 0.50 -0.82 4.36; H11 0.83 -1.84 4.53; C12 1.34 0.29 4.08; H13 2.42 0.26 3.98; C14 0.52 1.45 3.94; H15 0.86 2.45 3.69; C16 -0.83 1.05 4.14; H17 -1.70 1.70 4.08; C18 -0.85 -0.35 4.41; H19 -1.73 -0.94 4.62; C20 -0.88 1.68 1.36; O21 -1.32 2.90 1.74; C22 1.86 -0.24 1.38; O23 3.18 -0.35 1.69; Mo(s) -1.28 -1.81 0.13; Mo(s) -2.05 0.73 -0.13; Mo(s) 1.36 -1.73 -0.07; Mo(s) 0.70 0.94 -0.13; Mo(s) -3.05 -4.38 -0.06; Mo(s) -0.33 -4.36 -0.09; Mo(s) -3.97 -1.78 -0.04; Mo(s) -0.21 3.39 -0.03; Mo(s) -2.93 3.41 0.15; Mo(s) 3.33 0.83 -0.09; Mo(s) 4.31 -1.71 0.08; O(l) -4.55 -5.25 1.11; O(l) -2.71 5.18 1.19; O(l) -5.38 -0.69 1.10"}}, "notes": ["The clean face's top is no saddle."], "doubts": ["The barrier to getting through the layer from the gas has no estimate here, and may be what limits this step.", "Some of these results are doubtful; see the notes after them."], "notes_on_the_results": {"doubts": ["On PET-MAD 19 of 112 starts of Mo(CH2CHCH2)Cp(CO)2* on the clean face broke up, so it may split as it lands. Its state is only the lowest that stayed whole."]}, "run_times": ["a search for a fragment's layers with the learned potential PET-MAD (137 atoms): 3,365 s on 16 vCPUs (AMD EPYC).", "anneals by molecular dynamics, and relaxations with a learned potential, and not DFT (108 atoms): 168 s on one shared H100.", "relaxations with a learned potential, and not DFT (108 atoms): 2 s on one shared H100.", "rev-vdW-DF2 relaxation of a slab in our DFT code, 4 runs (108 atoms): 84 to 111 s each on 16 vCPUs (AMD EPYC).", "rev-vdW-DF2 single point on a slab in our DFT code, with a search for lower electronic states, 4 runs (108 to 131 atoms): 52 to 2,493 s each on 16 vCPUs (AMD EPYC, Intel Xeon).", "a search for a fragment's poses with the learned potential PET-MAD (123 atoms): 1,533 s on 16 vCPUs (AMD EPYC).", "a search for a step's saddles with the learned potential PET-MAD, 2 runs (123 to 131 atoms): 2,060 to 4,258 s each on 16 vCPUs (AMD EPYC, Intel Xeon).", "a search for a fragment's poses among spectators with the learned potential PET-MAD (131 atoms): 1,459 s on 16 vCPUs (AMD EPYC).", "rev-vdW-DF2 search for a saddle and its ends in our DFT code, with the learned potential PET-MAD choosing the steps (131 atoms): 4,651 s on 16 vCPUs (Intel Xeon).", "r²SCAN+rVV10 single point on a slab in our DFT code, with a search for lower electronic states, 2 runs (108 to 131 atoms): 346 to 675 s each on 16 vCPUs (AMD EPYC, Intel Xeon).", "optB88-vdW single point on a slab in our DFT code, with a search for lower electronic states, 2 runs (108 to 131 atoms): 77 to 148 s each on 16 vCPUs (AMD EPYC).", "RPBE single point on a slab in our DFT code, with a search for lower electronic states, 2 runs (108 to 131 atoms): 105 to 122 s each on 16 vCPUs (AMD EPYC).", "rev-vdW-DF2 force constants of an adsorbate by finite differences in our DFT code, 4 runs (131 atoms): 2,912 to 4,823 s each on 16 vCPUs (Intel Xeon)."]}